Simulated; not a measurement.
{"formula": "CrNb2Te2Se4", "space_group": "P1", "property": "magnetic ground state among collinear orders", "method": {"name": "r²SCAN+rVV10", "program": "dft", "known_error": "On metals of V to Ni other than oxides and halides in our tests, it told rightly whether a magnet has a net moment or is an antiferromagnet in 82 of 96, made strong magnets' net moments 14% too large on average, and gave moments to 13 of 22 that have no magnetic order. Its competing phases and elements may have used any of our builds. Put on one zero, their energies agreed within 0.13 meV per atom in nine of ten, but about one magnetic run in fifty ended in another state."}, "notes": ["The moments are spins alone, and a site's is that within a sphere whose radius is about 0.4 of its atom's shortest bond.", "A label such as Cr1 counts that element's sites, in the structure's order.", "The values with spin–orbit coupling rest on a further run, with no atom moved and the spins started along c. All the others leave it out.", "Plain r²SCAN's moments in the antiferromagnetic metals that we tested were about right where the measured ones are large, but 1 to 2 μB too high where those are about 2 μB or less. Plain r²SCAN also gives moments, small or large, to many metals that have no magnetic order.", "Without a U, r²SCAN+rVV10 can turn an insulating sulfide or selenide with moments into a metal, as r²SCAN did GaV₄S₈ in our tests, though most such metals had no gap in HSE06 either."], "caution": "Some of these results are doubtful; see the notes after them.", "values": {"magnetic_order": "antiferromagnetic", "kind_of_order_is_decided_in_this_method": true, "net_moment_μB_per_formula_unit": 0.0, "site_moments_μB": {"Cr1": [2.81, -2.81], "Cr2": [2.81, -2.81], "Nb4": [0.11, -0.11], "Nb2": [0.1, -0.1], "Nb3": [0.12, -0.12], "Nb1": [0.12, -0.12], "Te4": [0.08, -0.08], "Te2": [0.08, -0.08], "Te3": [0.08, -0.08], "Te1": [0.08, -0.08]}, "with_spin_orbit": {"sizes_of_spin_moments_μB": {"Cr": 2.83}}, "without_it_on_the_same_k_points": {"sizes_of_spin_moments_μB": {"Cr": 2.82}}}, "structure": {"cell": {"a": 3.493, "b": 6.036, "c": 20.219, "alpha": 87.18, "beta": 85.06, "gamma": 89.97}, "sites": [["Cr", "1a", 0, 0, 0], ["Cr", "1a", 0.4946, 0.4999, 0], ["Nb", "1a", 0.1659, 0.7176, 0.6609], ["Nb", "1a", 0.3283, 0.117, 0.339], ["Nb", "1a", 0.6666, 0.2341, 0.6608], ["Nb", "1a", 0.8275, 0.5998, 0.3391], ["Te", "1a", 0.0426, 0.6804, 0.9107], ["Te", "1a", 0.4515, 0.151, 0.0892], ["Te", "1a", 0.5408, 0.1803, 0.9106], ["Te", "1a", 0.954, 0.6512, 0.0893], ["Se", "1a", 0.1256, 0.0446, 0.742], ["Se", "1a", 0.2064, 0.071, 0.5799], ["Se", "1a", 0.2878, 0.7633, 0.42], ["Se", "1a", 0.3684, 0.7897, 0.258], ["Se", "1a", 0.6251, 0.5467, 0.7445], ["Se", "1a", 0.7085, 0.5746, 0.5774], ["Se", "1a", 0.7858, 0.2593, 0.4226], ["Se", "1a", 0.8692, 0.2876, 0.2554]], "relaxed_in": "r²SCAN+rVV10", "starting_structure": "a calculated one from the Alexandria database"}, "ground_state": {"method": "r²SCAN+rVV10", "program": "dft", "energy_above_hull_meV_per_atom": 81}, "notes_on_the_results": {"notes": ["By their coarse meshes of k-points, the list's energies can be several meV off.", "The runs in the list of orders had another structure, spin state or filling of the orbitals than the ground state, so their energies don't measure the coupling of its spins.", "The crystal's structure is within 0.1 Å of space group Cm.", "The crystal's relaxation began in space group P3m1 with 9 atoms in the primitive cell, and didn't keep that symmetry.", "Spins are opposed in all of the Cr1–Cr2 pairs at 3.48 Å and in all of the Cr1–Cr1 pairs at 3.49 Å. The spins form (100) layers 1.8 Å apart, two up and two down.", "This is the lowest state found from 34 collinear starts. The list's distances and energies, per Cr, are from rougher runs with fewer k-points, on one structure from earlier in the search, far from the final one. The order that ends lowest has 2/3 of Cr–Cr at 3.49 Å opposed. With the two compared states relaxed and with the full k-points, this state lies 109 meV per Cr below parallel spins. The list leaves out further states, from −81 up.", "Parallel spins gain 97 meV per Cr on leaving the crystal's symmetry, under which the electrons share a degenerate level's orbitals equally. That comes from filling some of those orbitals rather than others, together with the distortion, and mostly from the filling if the atoms hardly move. The comparison of the orders allows for it."]}}